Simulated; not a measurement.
{"formula": "AgCl", "space_group": "Fm-3m", "property": "band gap", "method": {"name": "HSE06, without phonons or spin–orbit coupling, but for the values that name the coupling", "program": "our DFT code", "known_error": "In our tests on 80 compounds of Cu or Ag, HSE06 missed the measured gap by 0.35 eV on average, and was usually too narrow."}, "notes": ["HSE06's band edges were sought on its k-mesh, at points where the ground state's bands lie at or near their edges, and where its own levels pointed to a narrower gap. So a place that symmetry doesn't fix is usually taken from those bands, and is only rough.", "Coordinates of k are in the reciprocal axes of the conventional cell."], "caution": "The crystal's structure or ground state is in some doubt; see the notes after the results.", "structure": {"cell": {"a": 5.546}, "sites": [["Ag", "4a", 0, 0, 0], ["Cl", "4b", 0.5, 0.5, 0.5]], "relaxed_in": "r²SCAN", "starting_structure": "a measured one from the Crystallography Open Database"}, "values": {"band_gap_eV": 2.41, "gap_type": "indirect", "valence_top_at": "L", "conduction_bottom_at": "Γ", "least_direct_gap_eV": 4.53, "least_direct_gap_at": "near k = (0.11, 0.11, 0)", "band_gap_with_spin_orbit_eV": 2.36}, "measured": ["The measured band gap is 3.25 eV, an indirect gap, at 4.2 K, by optical absorption, on a pure crystal, taken here to be of the form with space group Fm-3m (Joesten, thesis, 1966).", "The measured least direct gap is about 5.1 eV, at an unstated temperature, from the absorption edge (quoted by Vacek, Acta Universitatis Carolinae. Mathematica et Physica, 1969).", "A measured gap includes the effects of vibrations and of spin–orbit coupling, which usually narrow it, and an optical one is lower again by the exciton's binding. Where the gap is indirect, a value that isn't said to be direct or indirect may be the lowest direct gap.", "Measured: band gap 3.2 eV (298 K).", "Measured: band gap 3.27 eV (indirect).", "Measured: smallest direct gap 5.15 eV (single crystal, direct transition at zone centre)."], "ground_state": {"method": "r²SCAN", "program": "our DFT code", "energy_above_hull_meV_per_atom": 0, "band_gap_eV": 1.48, "magnetic_order": "none"}, "notes_on_the_results": {"notes": ["The gap with spin–orbit coupling is HSE06's, less the 0.05 eV that the coupling takes from the gap in r²SCAN on this structure.", "The remaining notes are on the crystal's structure and ground state.", "Only estimates put some other structures of this formula higher, so one may still be lower. They rest partly on a stored DFT result in VASP's r²SCAN+rVV10, shifted by a fit to the scale of our DFT code's r²SCAN, and partly on structures that a learned potential relaxed, and DFT didn't."]}, "run_times": {"this_property": ["Our DFT code, HSE06 single point with band energies (2 atoms, 7×7×7 k-mesh, bands at 2 k-points): 15 s on 16 vCPUs (Intel Xeon).", "Our DFT code, r²SCAN+SOC single point with band energies (2 atoms, 6×6×6 k-mesh, with a search for the band edges over many further k-points): 4 s on 4 vCPUs (Intel Xeon).", "Together these used 4.3 vCPU-minutes.", "Of these, the runs added for a study of the band edges with spin–orbit coupling (methods run: r²SCAN+SOC) used 16 vCPU-seconds.", "A calculation may also rest on runs that weren't added for it."]}}